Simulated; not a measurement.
{"formula": "Zr5Ge2.25Sb0.75", "space_group": "P6_3/mcm", "property": "random alloy", "of": {"alloy": "Zr5(Ge1-xSbx)3", "x": 0.25}, "method": {"name": "r²SCAN on a special quasirandom cell of 64 atoms, at 0 K and without the entropy of mixing", "program": "The DFT code, and icet 4.0 for the arrangement", "known_error": "We have no test on such alloys, and in our tests on eight alloys of two metals, the mixing energy missed the measured or fitted one by 17 meV per atom on average, and by 48 in Cu–Au."}, "notes": ["The formation energy is relative to ω-Zr (lower in r²SCAN than its usual form), diamond Ge and rhombohedral Sb."], "structure": {"cell": {"a": 8.194, "c": 5.65}, "sites": [["Zr", "4d", "1/3", "2/3", 0], ["Zr", "6g", 0.2548, 0, 0.25], [{"Ge": 0.75, "Sb": 0.25}, "6g", 0.6133, 0, 0.25]], "relaxed_in": "r²SCAN", "starting_structure": "one between the relaxed Zr5Ge3 and Zr5Sb3, both begun in the structure of Zr5Ge3, which is a calculated one from the Materials Project"}, "values": {"mixing_energy_meV_per_atom": 4.1, "interaction_parameter_eV_per_shared_site": 0.058, "formation_energy_eV_per_atom": -0.844, "net_spin_moment_μB_per_atom": 0.0, "density_g_per_cm3": 7.19, "volume_Å3_per_atom": 20.53, "volume_above_vegards_law_percent": 0.1}, "ground_state": {"method": "r²SCAN", "program": "dft", "energy_above_hull_meV_per_atom": 20}, "notes_on_the_results": {"notes": ["Among measured and predicted phases the hull is of Zr5Ge2Sb (I4/mcm) and Zr5Ge3 (P6_3/mcm), and lies 16 meV per atom below the end members in this structure, from which the mixing energy is taken.", "The mixing energy takes the end members on the cell's own k-points, and would be 3.7 meV per atom with them on their usual meshes. In our tests on small cells of metals, the k-points left errors of up to 4 meV per atom in the mixing energy.", "The cell's spins were started in the ferromagnetic order that was found for Zr5Sb3. No other start was tried, so a lower state may exist, and a real alloy's spins may be disordered. The mixing energy is taken from each end member's own lowest state, which for Zr5Ge3 has no moments.", "The cell ended with next to no moment.", "The structure is the supercell's average, in Zr5Ge3's symmetry, and the atoms lie up to 0.14 Å from its sites. A learned potential took the relaxation's first steps, and DFT finished it."]}, "run_times": {"this_property": ["r²SCAN single point, 5 runs (16 atoms): from 8 s (36 k-points, spin-polarised) to 68 s (324 k-points) on 4 vCPUs, summing to 2.5 min.", "r²SCAN relaxation, 2 runs (16 atoms): 28 s (175 k-points, 5 steps) and 57 s (324 k-points, 3 steps) on 4 vCPUs (Intel Xeon).", "r²SCAN single point with band energies (16 atoms, 175 k-points, bands at 78 k-points): 25 s on 4 vCPUs (AMD EPYC 9R45).", "The learned potential PET-MAD, first guess at the structure, which DFT may not use (16 atoms): 14 s on 4 vCPUs (AMD EPYC).", "r²SCAN single point, 5 runs (16 atoms): from 12 s (96 k-points, light settings) to 59 s (96 k-points, spin-polarised, light settings) on 4 vCPUs (AMD EPYC), summing to 2.9 min.", "r²SCAN single point, 14 runs: from 17 s (16 atoms, 96 k-points, spin-polarised, light settings) to 2.4 min (64 atoms, 75 k-points) on 16 vCPUs (AMD EPYC), summing to 9.4 min.", "r²SCAN relaxation, 3 runs (spin-polarised, 5 steps): from 26 s (16 atoms, 175 k-points) to 9.7 min (64 atoms, 40 k-points) on 16 vCPUs (AMD EPYC), summing to 19 min.", "r²SCAN single point with band energies (16 atoms, 324 k-points, bands at 78 k-points, spin-polarised): 42 s on 16 vCPUs (AMD EPYC).", "The learned potential PET-OMat, relaxations of the shaken end members, with the choice of their supercell (64 atoms): 32 s on 4 vCPUs (AMD EPYC).", "icet and the learned potential PET-OMat, search for a special quasirandom structure, and its relaxation to start DFT from (64 atoms): 33 s on 4 vCPUs (AMD EPYC).", "Together these used 8.4 vCPU-hours.", "Its runs, timed or not, include those on its pure end members."]}}